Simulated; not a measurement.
{"formula": "Rb4NpSe5", "space_group": "I4", "property": "plasma frequency and Fermi velocity", "method": {"name": "r²SCAN+rVV10", "program": "The DFT code and BoltzTraP2 26.3.1", "known_error": "In our tests on 28 metals, its plasma frequencies missed the measured ones by 13% in the median and were mostly too high, most of all in the magnets Fe and FeSn, at 1.7 and 2.6 times the measured."}, "notes": ["BoltzTraP2 interpolated the bands from 282 irreducible k-points. The sums over the Fermi surface are at 300 K, without spin–orbit coupling. The plasma frequency is Drude's, unscreened. All electrons are taken to have one mean free path λ, which isn't calculated. Correlations that make electrons heavier are left out.", "In reality an actinide's 5f bands are much changed by spin–orbit coupling and by correlation, which are left out, so these figures are only a rough guide wherever those bands reach the Fermi level.", "These are the figures of the magnetic order that is given, and can change much with that order.", "The remaining notes are on the crystal's structure and ground state.", "A partly filled 5f shell has several states in r²SCAN, and a calculation can end in one that is up to 0.1 eV per atom above the lowest, with another gap and another ranking of the magnetic orders.", "The ground state's moments on neptunium are the spins alone, without the orbital moments that spin–orbit coupling brings. The real moments on neptunium, and their order, may be quite different, or they may vanish.", "r²SCAN puts the filled 5f levels of neptunium too high and the empty ones too low, which can close a gap, and then makes its magnetic order unreliable.", "r²SCAN+rVV10 can give a metal moments that are too large, or that the real one lacks, and can choose the wrong order."], "caution": "Some of these results are doubtful; see the notes after them.", "structure": {"cell": {"a": 10.378, "c": 6.671}, "sites": [["Rb", "8c", 0.0825, 0.3047, 0], ["Np", "2a", 0, 0, 0.4657], ["Se", "2a", 0, 0, 0.0622], ["Se", "8c", 0.0853, 0.2429, 0.502]], "relaxed_in": "r²SCAN+rVV10", "starting_structure": "a calculated one from the Alexandria database"}, "values": {"plasma_frequency_eV": 0.83, "rms_fermi_velocity_1e5_m_per_s": 1.13, "resistivity_times_mean_free_path_1e-16_ohm_m2": 112, "lowest_plasma_frequency_eV": 0.37, "highest_plasma_frequency_eV": 1.34, "resistivity_times_mean_free_path_along_best_axis_1e-16_ohm_m2": 56.0, "resistivity_times_mean_free_path_along_worst_axis_1e-16_ohm_m2": 224, "spin_polarisation_of_current_percent": 100}, "ground_state": {"method": "r²SCAN+rVV10", "program": "dft", "energy_above_hull_meV_per_atom": 144, "magnetic_order": "ferromagnetic", "kind_of_order_is_decided_in_this_method": false}, "notes_on_the_results": {"notes": ["The plasma frequency is 0.37 eV in the ab plane and 1.34 along c, with a root mean square of 0.83.", "The resistivity times λ is 224 × 10⁻¹⁶ Ω m² in the ab plane and 56.0 along c, with a harmonic mean of 112.", "The mean plasma frequency is 0.83 eV for the majority spin and 0.00 eV for the minority spin, which add in squares. In these sums the two spins have 0.74 and 0.00 states per eV and atom. With one relaxation time, the current's spin polarisation is 100%, in favour of the majority spin.", "Its free electrons move almost only along one direction. Such a metal often opens a gap by a Peierls distortion, which needs a larger cell or less symmetry than the relaxation allows.", "The remaining notes are on the crystal's structure and ground state.", "The magnetic order is undecided, since the lowest states are too close to rank with confidence."]}, "run_times": {"this_property": ["r²SCAN+rVV10 single point with band energies, 5 runs (10 atoms, 256 k-points, spin-polarised): from 1.9 min (bands at 42 k-points) to 4.0 min (bands at 320 k-points) on 16 vCPUs (Intel Xeon), summing to 15 min.", "BoltzTraP2, band interpolation and Boltzmann transport, 3 runs (10 atoms): from 2 s (5 bands, 42 irreducible k-points) to 3 s (6 bands, 94 irreducible k-points) on 4 vCPUs (AMD EPYC), summing to 7 s.", "Together these used 4.0 vCPU-hours."]}}